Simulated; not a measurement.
{"subject": "Diffusion of one Cr adatom on monolayer 1T-HfSe₂", "series": ["Adatoms on monolayer 1T-HfSe₂, in which the adatom changes", "Cr adatoms on free-standing monolayers, in which the monolayer changes"], "substrate": "The cell has Hf₁₆Se₃₂ and one adatom, in 15.02 × 15.02 Å at 60°, and is 18.6 Å high. The sheet is free-standing, with no atom held, and its unstrained r²SCAN+rVV10 lattice constant is 3.755 Å. The clean slab was relaxed in each semilocal method, also from one random shake, which found nothing lower by over 0.02 eV.", "method": {"r²SCAN+rVV10": "Plane-wave PAW in the DFT code, with a cutoff of 510 eV (the middle of a smooth one), 2 × 2 k-points centred on Γ, Gaussian smearing of 0.01 eV extrapolated to zero, and a dipole correction. Spin is collinear, with a free moment. Each site and saddle is converged to 0.03 eV/Å on DFT's own forces, and each saddle's DFT curvature along its path is negative or nearly zero, unless a doubt says otherwise. Forces had an SCF tolerance of 1e-6 eV an atom, which is looser than the default. Each energy had the default, and the program's search for lower electronic states.", "rev-vdW-DF2": "Converged in the same way at its own lattice constant (-0.1%), with a cutoff of 420 eV. Its points began at r²SCAN+rVV10's, and it had no search of its own for other sites or paths.", "PBEsol": "Converged in the same way at its own lattice constant (-1.2%), with a cutoff of 420 eV. Its points began at r²SCAN+rVV10's, and it had no search of its own for other sites or paths.", "HSE06+D3(BJ)": "Single points on r²SCAN+rVV10's structures, at 420 eV, with the search for lower electronic states. D3 has its published weights, under which its coefficients can jump along a path, so the barriers are HSE06's without it. Only each route's highest saddle was repeated.", "search": "The learned potential PET-OMat-S v1.0.0, corrected to this case's 12 r²SCAN+rVV10 points, proposed the structures. From 8 unlike places it found 2 sites and traced 2 paths between sites. Exchange with the surface's atoms isn't covered. Every energy here is DFT's, but which sites a saddle joins, and the stability of each point in other directions, rest on that corrected potential.", "left_out": "The energies have no zero-point or thermal part, and no spin–orbit coupling. The cell is neutral, and the surface has no defects but those named."}, "known_errors": ["Against 87 measured barriers on flat faces, mostly of metals, r²SCAN+rVV10's median error is 26% (0.08 eV), more often too high than too low, which misses our mark of 20%. Between cases that share an adatom or a substrate and differ by over 0.1 eV, it has the right order in 169 of 186 pairs, with a mean error of 47% of the mean difference. The measurements have errors too, and those of different laboratories sometimes differ severalfold. Only 9 of them aren't on metals (Ge(001), Si(001), TiO2(110), graphene), and there the median error is 31% (0.09 eV), or 26% in PBEsol.", "Against 26 measured adsorption energies of metal atoms, nearly all on metals, r²SCAN+rVV10's median error is 26% (0.53 eV; always guessing the measured median gives 15%), and it binds too strongly in 21. That misses our mark of 10%.", "A harder search from other starts, begun on another potential, was made for 10 random cases of this sort. It changed 1 of 8 barriers by over 0.03 eV (+0.03 eV), and 1 more had a value in only one of the searches. Rearranged structures are only met by chance, and it met one over 0.1 eV below the usual search's lowest in none of those cases. In one its lowest site was 0.4 eV (15%) higher.", "In 5 random cases on sheets, a wider cell changed barriers by a mean of 0.01 eV (2% of their mean size) and at most 0.02 eV, and adsorption energies by a mean of 0.03 eV (1% of their mean size) and at most 0.08 eV. In 1 case the larger cell gave no barrier."], "meanings": "An adsorption energy is from the clean slab and the free atom, and is negative where the atom binds. A barrier for hopping is the highest saddle on the lowest route that was found from the adatom's lowest site to a copy of it, less that site's energy. A structure counts as rearranged, and not as a site, if an atom of the slab has left its place, or if the adatom lies over 2 Å below where it would touch the slab from above (by covalent radii).", "doubts": ["Some of these results are doubtful; see the notes after them."], "energies_eV": {"barrier for hopping, in the easiest direction": {"r²SCAN+rVV10": 0.509, "HSE06": 0.349}, "adsorption energy": {"r²SCAN+rVV10": -2.209, "HSE06+D3(BJ)": -2.195}}, "agreement_between_methods": ["The barrier for hopping spans 0.411 eV among these 4 methods, or 74% of their mean size.", "The adsorption energy spans 0.720 eV among these 4 methods, or 30% of their mean size.", "They agree on the sign of each energy that more than one of them gives."], "rates_per_second": {"about": "At 25, 100, 250 and 400 °C, for crossing one copy of that saddle from the site that its barrier counts from, by transition-state theory with no tunnelling or recrossing. Every method takes r²SCAN+rVV10's prefactors, which treat the adatom alone, on a held slab, as a quantum harmonic oscillator. The prefactors haven't been checked against measurements, and an error of 0.1 eV in a barrier changes a rate 49-fold at 25 °C and 5.6-fold at 400 °C.", "hopping, in the easiest direction": {"prefactor": "4.7e12, 4.6e12, 4.6e12, 4.6e12 (from vibrations of 3.7, 5.9 and 5.9 THz at the site, and 4.5 and 6.2 THz across the saddle)", "r²SCAN+rVV10": "1.2e4, 6.2e5, 5.7e7, 7.1e8", "rev-vdW-DF2": "3.9e2, 4.1e4, 8.3e6, 1.6e8", "PBEsol": "6.7e-1, 2.5e2, 2.2e5, 9.4e6", "HSE06": "5.9e6, 9.0e7, 2.0e9, 1.1e10", "fastest_over_slowest": "8.9e6, 3.6e5, 9.1e3, 1.2e3"}}, "routes_in_r²SCAN+rVV10": {"barrier for hopping, in the easiest direction": "Routes of this height span the whole plane. On the corrected potential one of them has 2 moves, of 2.2 and 2.2 Å, and advances by (1.9, 3.2) Å."}, "sites_and_saddles_in_r²SCAN+rVV10": {"lowest site": {"place": "the site above a chalcogen of the lower plane", "nearest_neighbours_A": "3 Se at 2.44, 2 Hf at 3.26, 1 Hf at 3.27", "height_over_the_clean_slab's_outermost_atom_A": 0.88, "most_displaced_atom_of_the_slab": "Se, by 0.14 Å", "adatom's_Bader_charge_e": 0.88, "adatom's_Hirshfeld_moment_muB": 4.08, "cell's_moment_muB": 4.0, "atoms_around_the_adatom_A": "Cr 0.00 0.00 0.00; Se 0.00 2.30 -0.82; Se 1.99 -1.15 -0.82; Se -1.99 -1.15 -0.82; Hf 1.90 1.10 -2.41; Hf -1.91 1.10 -2.41; Hf 0.00 -2.20 -2.41; Se 0.00 0.00 -3.92"}, "saddle of the hop": {"energy_over_the_lowest_site_eV": 0.509, "place": "1.1 Å from the site above Hf", "nearest_neighbours_A": "2 Se at 2.44, 1 Hf at 3.15", "height_over_the_clean_slab's_outermost_atom_A": 1.36, "most_displaced_atom_of_the_slab": "Se, by 0.14 Å", "adatom's_Bader_charge_e": 0.82, "adatom's_Hirshfeld_moment_muB": 4.46, "cell's_moment_muB": 4.0, "adatom's_rough_share_of_the_motion_along_the_path": 0.95, "atoms_around_the_adatom_A": "Cr 0.00 0.00 0.00; Se -1.02 1.74 -1.37; Se 1.00 -1.75 -1.37; Hf 0.95 0.55 -2.95; Se 2.78 1.61 -1.33; Se -2.78 -1.61 -1.34; Hf -0.97 -2.75 -2.96; Hf -2.87 0.53 -2.96"}, "other site 1": {"energy_over_the_lowest_site_eV": 0.217, "place": "the site above Hf", "nearest_neighbours_A": "3 Se at 2.53, 1 Hf at 2.96", "height_over_the_clean_slab's_outermost_atom_A": 1.25, "most_displaced_atom_of_the_slab": "Hf, by 0.15 Å", "adatom's_Bader_charge_e": 0.85, "adatom's_Hirshfeld_moment_muB": 4.34, "cell's_moment_muB": 4.5, "atoms_around_the_adatom_A": "Cr 0.00 0.00 0.00; Se 1.91 1.10 -1.25; Se 0.00 -2.20 -1.25; Se -1.91 1.10 -1.25; Hf 0.00 0.00 -2.96; Se 3.74 -2.16 -1.24; Se 0.00 4.32 -1.24; Se -3.75 -2.16 -1.24"}}, "clean_surface": {"band_edges_on_a_Γ_centred_3x3_mesh_from_the_vacuum_eV": {"r²SCAN+rVV10": [-5.9, -4.94], "HSE06+D3(BJ)": [-6.1, -4.78]}, "the_same_at_the_k_points_of_the_adatom's_runs,_which_can_miss_the_edges": {"r²SCAN+rVV10": [-5.9, -4.95], "HSE06+D3(BJ)": [-6.1, -4.78]}}, "free_atom": {"moment_muB": {"r²SCAN+rVV10": 6.0, "rev-vdW-DF2": 6.0, "PBEsol": 6.0, "HSE06+D3(BJ)": 6.0}}, "notes_on_the_results": {"doubts": ["In r²SCAN+rVV10 the lowest site, saddle of the hop and other site 1 have partly filled or nearly touching levels, so the energy and moment there may depend on the cell and the k-mesh, and no polaron was sought.", "For the lowest site and saddle of the hop, the program warned in HSE06+D3(BJ) of excitonic instability.", "For the lowest site, the program warned in HSE06+D3(BJ) of small band overlap.", "For the lowest site, the program warned in HSE06+D3(BJ) that the state's uneven filling of the k-points may be an artefact of exact exchange.", "In HSE06+D3(BJ) the lowest site and saddle of the hop have partly filled or nearly touching levels, so the energy and moment there may depend on the cell and the k-mesh, and no polaron was sought."]}, "run_times": ["r²SCAN+rVV10 scan of a sheet's lattice constant in the DFT code (3 atoms): 20 s on 8 vCPUs (AMD EPYC).", "r²SCAN+rVV10 relaxation of a clean slab (48 atoms): 264 s on 16 vCPUs (AMD EPYC).", "search for sites and paths on the learned potential PET-OMat-S v1.0.0 (49 atoms): 47 s on 8 vCPUs (AMD EPYC).", "r²SCAN+rVV10 single points that steer the search in the DFT code, 3 runs (49 atoms): 21 to 23 s each on one H100.", "search for sites and paths on the learned potential PET-OMat-S v1.0.0, corrected to the DFT points so far, 2 runs (49 atoms): 69 to 88 s each on 8 vCPUs (Intel Xeon).", "r²SCAN+rVV10 points that settle a minimum, and its search for lower states, in the DFT code, 2 runs (49 atoms): 33 to 42 s each on one H100.", "r²SCAN+rVV10 points that settle a saddle, and its search for lower states, in the DFT code (49 atoms): 46 s on one H100.", "r²SCAN+rVV10 single point of a clean slab, with the search for lower states, in the DFT code (48 atoms): 345 s on 16 vCPUs (AMD EPYC).", "r²SCAN+rVV10 states of a free atom in the DFT code (1 atoms): 31 s on 8 vCPUs (AMD EPYC).", "r²SCAN+rVV10 single point of a clean slab, for its band edges, in the DFT code (48 atoms): 9 s on one H200.", "r²SCAN+rVV10 single points for the adatom's vibrations in the DFT code, 2 runs (49 atoms): 33 to 36 s each on one H100.", "rev-vdW-DF2 scan of a sheet's lattice constant in the DFT code (3 atoms): 25 s on 8 vCPUs (AMD EPYC).", "rev-vdW-DF2 relaxation of a clean slab, 2 runs (48 atoms): 17 to 152 s each on 16 vCPUs (AMD EPYC).", "rev-vdW-DF2 single point of a clean slab, with the search for lower states, in the DFT code (48 atoms): 123 s on 16 vCPUs (AMD EPYC).", "rev-vdW-DF2 states of a free atom in the DFT code (1 atoms): 19 s on 8 vCPUs (AMD EPYC).", "rev-vdW-DF2 points that settle a minimum, and its search for lower states, in the DFT code, 2 runs (49 atoms): 38 to 81 s each on one H100.", "rev-vdW-DF2 points that settle a saddle, and its search for lower states, in the DFT code (49 atoms): 59 s on one H100.", "PBEsol scan of a sheet's lattice constant in the DFT code (3 atoms): 18 s on 8 vCPUs (AMD EPYC).", "PBEsol relaxation of a clean slab, 2 runs (48 atoms): 10 to 121 s each on 16 vCPUs (AMD EPYC).", "PBEsol single point of a clean slab, with the search for lower states, in the DFT code (48 atoms): 105 s on 16 vCPUs (AMD EPYC).", "PBEsol states of a free atom in the DFT code (1 atoms): 10 s on 8 vCPUs (AMD EPYC).", "PBEsol points that settle a minimum, and its search for lower states, in the DFT code, 2 runs (49 atoms): 45 to 57 s each on one H100.", "PBEsol points that settle a saddle, and its search for lower states, in the DFT code (49 atoms): 34 s on one H100.", "HSE06+D3(BJ) single point of a clean slab, with the search for lower states, in the DFT code (48 atoms): 45 s on one H200.", "HSE06+D3(BJ) states of a free atom in the DFT code (1 atoms): 38 s on 8 vCPUs (AMD EPYC 9755).", "HSE06+D3(BJ) single point of a clean slab, for its band edges, in the DFT code (48 atoms): 15 s on one H200.", "HSE06+D3(BJ) single points, with the search for lower states, in the DFT code (49 atoms): 90 s on one H100."]}